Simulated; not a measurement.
{"step": "CH2OH* → HCHO* + H*", "face": "NiAl(110)", "about": "Part of a network of reactions for the thermal atomic layer deposition of NiAl on itself. The slab was cut from the crystal at rev-vdW-DF2's lattice (a = 2.881 Å), and is 6.2 Å thick, with its lowest 50% of atoms held and Al and Ni outermost. In rev-vdW-DF2 it had the lowest surface energy of 8 endings of 5 low-index faces that aren't polar, each in its smallest cell, at chemical potentials midway between those of the film's equilibria with its two neighbouring solids. In rev-vdW-DF2's tests of this slab with Cl, CO and an adatom, a finer k-mesh than the energies' moved an energy of adsorption by up to 0.02 eV (1.2%), a wider cell (where the site was the same) by 0.01 eV (1.1%), and more held layers by 0.04 eV (2.9%), where the percentages are of those energies' mean size.", "method": "Plane-wave PAW DFT in our DFT code. rev-vdW-DF2 made the structures and vibrations, from starts that learned potentials proposed, and r²SCAN+rVV10, optB88-vdW and RPBE are single points on those structures. optB88-vdW is close kin to rev-vdW-DF2, so their agreement shows little, and RPBE has no dispersion, so it binds large fragments too weakly. A star marks what is adsorbed. Each fragment is alone in its cell on a clean face, where a film that grows is crowded and rough. Energies are electronic, with no zero-point energy unless they say so. The slab is Al32Ni32, with its lowest 32 atoms held, in a cell of 0.94 nm² by 22.5 Å, with a dipole correction. Its k-mesh is 2×2 shifted for structures and 3×3 for energies, which are extrapolated from a Gaussian smearing of 0.2 eV. Each energy had a search for lower electronic states. rev-vdW-DF2's also tested for a magnet, and the other methods have spin only where it found one. Wavenumbers are with the slab held still, so by the reduced mass the stretch of a bond to one of its atoms is too low, by up to about half where that atom is much the lighter. Reactants and products are each at their lowest found, and apart, from runs that aren't among those timed here. Atoms count as bonded within 1.22 times the sum of their covalent radii plus 0.1 Å, and hollows of different stacking aren't told apart.", "search": "The learned potential PET-MAD began 18 scans and 40 guesses with the bonds half made, and refined the lowest, which it also tried at 24 other places. Another learned potential climbed from 32 copies of the lowest tops. DFT tried 3 of the lowest paths, and a lower one may exist. Moves between sites and conformers are taken to be faster than the step. One calculator jumped between all these structures, which is the likely cause of any warning on its trajectory's energy.", "known_errors": ["Against 15 barriers of small molecules on Ru, Rh, Ir and NiAl, derived from measurements (three are those of functionals that match molecular beams, one of them RPBE), the mean absolute error was 0.41 eV (46% of the mean size) in rev-vdW-DF2, 0.50 (55%) in r²SCAN+rVV10, 0.35 (39%) in optB88-vdW and 0.16 (18%) in RPBE. On average rev-vdW-DF2 put the 7 from the gas 0.56 eV (77%) too low, the 5 splittings on the surface 0.29 eV (31%) too low and the 3 recombinations 0.28 eV (22%) too high. In rev-vdW-DF2, 29 differences between them of over 0.2 eV (0.87 on average) were 58% off, and 86% had the right sign. So rev-vdW-DF2 missed our pass mark (0.2 eV and 25%, with differences under 50% off and 85% right in sign). RPBE met it. Trends between faces are barely tested. No measured case had a halogen, a precursor or a large ligand, or was on Mo or a silicide.", "A random 162 steps were searched again on PET-MAD alone, about three times as hard and from another seed. In rev-vdW-DF2 its top was over 0.1 eV lower (about 14% of a typical barrier) in 24, and that much higher in 11. Only 10 of the lower ones were converged saddles that lead to the products, and those were at most 0.5 eV lower.", "As a test of the program alone, VASP made r²SCAN+rVV10 single points on the same structures for 1099 steps of smaller fragments without spin. Its barriers differed from our DFT code's by a mean 0.004 eV (0.6% of their mean size), and by at most 0.03."], "outcome": "The top is a saddle that was converged on DFT's forces, with a negative curvature along its mode. DFT relaxations from its two sides gave the structures before and after it. Those could stop at 0.05 eV/Å, so either may be a shelf and no true minimum.", "top_above_the_reactants_eV": {"rev-vdW-DF2": 0.51, "r²SCAN+rVV10": 0.53, "optB88-vdW": 0.55, "RPBE": 0.61, "range": "0.10 eV, 18% of their mean size (0.04 eV without RPBE)"}, "reaction_energy_eV": {"rev-vdW-DF2": -0.48, "r²SCAN+rVV10": -0.54, "optB88-vdW": -0.51, "RPBE": -0.28, "range": "0.26 eV, 57% of their mean size (0.06 eV without RPBE)", "signs": "agree"}, "rates": {"about": "By transition-state theory, at kT/h over the highest in free energy of the top and the two sides, with no tunnelling, diffusion or count of equivalent paths. Where two fragments meet, a constant is per site, and is to be multiplied by both coverages. The adsorbate's atoms vibrate harmonically on a rigid slab, with imaginary modes and those under 50 cm⁻¹ raised to that, which understates the entropy of what is loosely bound.", "°C": [200, 300, 400], "forward": {"rev-vdW-DF2_zero_point_change_to_the_top_eV": -0.2, "rev-vdW-DF2_prefactor_over_the_top_at_300_°C_per_s": "3.4e+12", "log10_rate_constant_per_s": {"rev-vdW-DF2": [9.2, 9.8, 10.3], "r²SCAN+rVV10": [8.9, 9.6, 10.1], "optB88-vdW": [8.8, 9.5, 10.0], "RPBE": [8.2, 9.0, 9.6], "range": [1.0, 0.8, 0.7], "range_without_RPBE": [0.4, 0.3, 0.3]}}, "backward": {"rev-vdW-DF2_zero_point_change_to_the_top_eV": -0.07, "rev-vdW-DF2_prefactor_over_the_top_at_300_°C_per_s": "1.3e+13", "log10_rate_constant_per_s": {"rev-vdW-DF2": [3.2, 5.0, 6.3], "r²SCAN+rVV10": [2.3, 4.2, 5.6], "optB88-vdW": [2.5, 4.4, 5.8], "RPBE": [4.4, 6.0, 7.1], "range": [2.1, 1.8, 1.5], "range_without_RPBE": [0.9, 0.8, 0.7]}}}, "in_rev-vdW-DF2": {"apart": {"CH2OH*": "C to 1 Ni; O to 1 Al", "HCHO*": "C to 1 Ni; O to 2 Al", "H*": "H to 1 Al and 2 Ni"}, "along_the_path": {"before": {"eV_against_the_top_on_the_structures_mesh": -0.51, "parting_O4–H5_Å": 0.98, "bonded": "C to 1 Ni; O to 1 Al"}, "top": {"eV_against_the_top_on_the_structures_mesh": 0.0, "parting_O4–H5_Å": 1.36, "bonded": "C to 1 Al and 1 Ni; O to 1 Al; H to 1 Ni"}, "after": {"eV_against_the_top_on_the_structures_mesh": -0.78, "parting_O4–H5_Å": 3.21, "bonded": "C to 1 Al and 1 Ni; O to 1 Al; H to 1 Al and 2 Ni"}}, "at_the_top": {"bonds_to_the_slab_Å": {"C1–Ni(s)": [2.07], "C1–Al(s)": [2.39], "O4–Al(s)": [1.89], "H5–Ni(s)": [1.68]}, "own_bonds_Å": {"C1–H2": 1.11, "C1–H3": 1.1, "C1–O4": 1.44}, "bader_charge_e": -0.91, "bader_charges_e": {"C1": 0.01, "H2": 0.02, "H3": 0.07, "O4": -1.14, "H5": 0.13}, "work_function_eV": {"clean": 4.89, "with_it": 4.75}, "d_band_centre_of_the_bonded_atoms_when_clean_eV": -1.53, "largest_move_of_a_slab_atom_Å": 0.14, "wavenumbers_cm-1": "997i 139 199 274 365 408 479 862 908 984 1085 1163 1367 2882 2967", "structure_Å": "C1 0.00 0.00 1.70; H2 0.79 0.55 2.26; H3 -0.95 0.23 2.21; O4 0.26 -1.41 1.80; H5 1.47 -1.55 1.19; Al(s) 1.54 0.50 -0.06; Ni(s) -0.91 0.53 -0.08; Al(s) -0.23 -1.98 0.06; Ni(s) 2.37 -1.87 -0.20"}}, "run_times": ["a search for a fragment's poses with the learned potential PET-MAD (69 atoms): 130 s on 16 vCPUs (AMD EPYC).", "a search for a step's saddles with the learned potential PET-MAD (69 atoms): 744 s on 16 vCPUs (AMD EPYC).", "rev-vdW-DF2 search for a saddle and its ends in our DFT code, with the learned potential PET-MAD choosing the steps, 2 runs (69 atoms): 333 to 487 s each on 16 vCPUs (AMD EPYC).", "rev-vdW-DF2 relaxation of a slab in our DFT code (64 atoms): 23 s on 16 vCPUs (AMD EPYC).", "rev-vdW-DF2 single point on a slab in our DFT code, with a search for lower electronic states, 3 runs (64 to 69 atoms): 11 to 157 s each on 16 vCPUs (AMD EPYC).", "r²SCAN+rVV10 single point on a slab in our DFT code, with a search for lower electronic states, 2 runs (64 to 69 atoms): 71 to 93 s each on 16 vCPUs (AMD EPYC).", "optB88-vdW single point on a slab in our DFT code, with a search for lower electronic states, 2 runs (64 to 69 atoms): 18 to 37 s each on 16 vCPUs (AMD EPYC).", "RPBE single point on a slab in our DFT code, with a search for lower electronic states, 2 runs (64 to 69 atoms): 17 to 33 s each on 16 vCPUs (AMD EPYC).", "searches for saddles and their ends with a learned potential, and not DFT (69 atoms): 21 s on one shared H100.", "rev-vdW-DF2 force constants of an adsorbate by finite differences in our DFT code (69 atoms): 257 s on 16 vCPUs (AMD EPYC)."]}